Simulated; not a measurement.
{"step": "HCHO* → CH2* + O*", "face": "HfN(100)", "about": "Part of a network of reactions for the thermal atomic layer deposition of HfN on itself. The slab was cut from the crystal at rev-vdW-DF2's lattice (a = 4.529 Å), and is 6.9 Å thick, with its lowest 50% of atoms held and Hf and N outermost. In rev-vdW-DF2 it had the lowest surface energy of 6 endings with the film's own formula, of 6 low-index faces that aren't polar, each in its smallest cell. In rev-vdW-DF2's tests of this slab with Cl, CO and an adatom, a finer k-mesh than the energies' moved an energy of adsorption by up to 0.02 eV (1.1%), a wider cell (where the site was the same) by 0.01 eV (0.6%), and more held layers by 0.07 eV (3.0%), where the percentages are of those energies' mean size. Its low work function can bring the program's warning of density in the vacuum, but 7.5 Å more vacuum moved the energies of NH₃, NH₂ and Br by at most 0.001 eV (0.1% of their binding). Vibrations are taken on a rigid slab, so by the reduced mass the stretch of a bond to one of its N, other than H's, can be a quarter or more too low.", "method": "Plane-wave PAW DFT in our DFT code. rev-vdW-DF2 made the structures and vibrations, from starts that learned potentials proposed, and r²SCAN+rVV10, optB88-vdW and RPBE are single points on those structures. optB88-vdW is close kin to rev-vdW-DF2, so their agreement shows little, and RPBE has no dispersion, so it binds large fragments too weakly. A star marks what is adsorbed. Each fragment is alone in its cell on a clean face, where a film that grows is crowded and rough. Energies are electronic, with no zero-point energy unless they say so. The slab is Hf40N40, with its lowest 40 atoms held, in a cell of 1.03 nm² by 22.5 Å, with a dipole correction. Its k-mesh is 2×2 shifted for structures and 3×3 for energies, which are extrapolated from a Gaussian smearing of 0.2 eV. Each energy had a search for lower electronic states. rev-vdW-DF2's also tested for a magnet, and the other methods have spin only where it found one. Wavenumbers are with the slab held still, so by the reduced mass the stretch of a bond to one of its atoms is too low, by up to about half where that atom is much the lighter. Reactants and products are each at their lowest found, and apart, from runs that aren't among those timed here. Free molecules and solids were relaxed in rev-vdW-DF2 too, in cells and meshes of their own, and each method has one cutoff for them and the slab. Atoms count as bonded within 1.22 times the sum of their covalent radii plus 0.1 Å, and hollows of different stacking aren't told apart.", "search": "The learned potential PET-MAD began 18 scans and 40 guesses with the bonds half made, and refined the lowest, which it also tried at 24 other places. Another learned potential climbed from 32 copies of the lowest tops. DFT tried 2 of the lowest paths, and a lower one may exist. Moves between sites and conformers are taken to be faster than the step. One calculator jumped between all these structures, which is the likely cause of any warning on its trajectory's energy.", "known_errors": ["Against 15 barriers of small molecules on Ru, Rh, Ir and NiAl, derived from measurements (three are those of functionals that match molecular beams, one of them RPBE), the mean absolute error was 0.41 eV (46% of the mean size) in rev-vdW-DF2, 0.50 (55%) in r²SCAN+rVV10, 0.35 (39%) in optB88-vdW and 0.16 (18%) in RPBE. On average rev-vdW-DF2 put the 7 from the gas 0.56 eV (77%) too low, the 5 splittings on the surface 0.29 eV (31%) too low and the 3 recombinations 0.28 eV (22%) too high. In rev-vdW-DF2, 29 differences between them of over 0.2 eV (0.87 on average) were 58% off, and 86% had the right sign. So rev-vdW-DF2 missed our pass mark (0.2 eV and 25%, with differences under 50% off and 85% right in sign). RPBE met it. Trends between faces are barely tested. No measured case had a halogen, a precursor or a large ligand, or was on Mo or a silicide.", "A random 162 steps were searched again on PET-MAD alone, about three times as hard and from another seed. In rev-vdW-DF2 its top was over 0.1 eV lower (about 14% of a typical barrier) in 24, and that much higher in 11. Only 10 of the lower ones were converged saddles that lead to the products, and those were at most 0.5 eV lower.", "As a test of the program alone, VASP made r²SCAN+rVV10 single points on the same structures for 1099 steps of smaller fragments without spin. Its barriers differed from our DFT code's by a mean 0.004 eV (0.6% of their mean size), and by at most 0.03."], "outcome": "The top is a saddle that was converged on DFT's forces, with a negative curvature along its mode. DFT relaxations from its two sides gave the structures before and after it. Those could stop at 0.05 eV/Å, so either may be a shelf and no true minimum.", "top_above_the_reactants_eV": {"rev-vdW-DF2": 0.99, "r²SCAN+rVV10": 1.04, "optB88-vdW": 0.9, "RPBE": 0.88, "range": "0.16 eV, 17% of their mean size (0.14 eV without RPBE)"}, "top_above_the_free_molecule_eV": {"rev-vdW-DF2": -1.37, "r²SCAN+rVV10": -1.84, "optB88-vdW": -1.65, "RPBE": -1.0, "range": "0.84 eV, 57% of their mean size (0.47 eV without RPBE)", "signs": "agree"}, "reaction_energy_eV": {"rev-vdW-DF2": -0.05, "r²SCAN+rVV10": -0.31, "optB88-vdW": -0.2, "RPBE": -0.28, "range": "0.26 eV, 124% of their mean size (0.26 eV without RPBE)", "signs": "agree"}, "rates": {"about": "By transition-state theory, at kT/h over the highest in free energy of the top and the two sides, with no tunnelling, diffusion or count of equivalent paths. Where two fragments meet, a constant is per site, and is to be multiplied by both coverages. The adsorbate's atoms vibrate harmonically on a rigid slab, with imaginary modes and those under 50 cm⁻¹ raised to that, which understates the entropy of what is loosely bound.", "°C": [200, 300, 400], "forward": {"rev-vdW-DF2_zero_point_change_to_the_top_eV": -0.07, "rev-vdW-DF2_prefactor_over_the_top_at_300_°C_per_s": "1.2e+13", "log10_rate_constant_per_s": {"rev-vdW-DF2": [3.1, 4.9, 6.2], "r²SCAN+rVV10": [2.6, 4.5, 5.8], "optB88-vdW": [4.1, 5.7, 6.9], "RPBE": [4.4, 6.0, 7.1], "range": [1.8, 1.5, 1.3], "range_without_RPBE": [1.5, 1.2, 1.1]}}, "backward": {"rev-vdW-DF2_zero_point_change_to_the_top_eV": 0.01, "rev-vdW-DF2_prefactor_over_the_top_at_300_°C_per_s": "6.2e+12", "log10_rate_constant_per_s": {"rev-vdW-DF2": [1.6, 3.6, 4.9], "r²SCAN+rVV10": [-1.7, 0.9, 2.7], "optB88-vdW": [1.0, 3.1, 4.5], "RPBE": [0.4, 2.6, 4.1], "range": [3.3, 2.7, 2.2], "range_without_RPBE": [3.3, 2.7, 2.2]}}, "from_the_gas": {"about": "Of an ideal gas that is trapped at every collision, and then either leaves or takes this step, on 15 sites a nm².", "collisions_per_site_and_s_at_10_Pa": [15000.0, 13000.0, 12000.0], "log10_chance_per_collision": {"rev-vdW-DF2": [0.0, 0.0, 0.0], "r²SCAN+rVV10": [0.0, 0.0, 0.0], "optB88-vdW": [0.0, 0.0, 0.0], "RPBE": [0.0, 0.0, 0.0], "range": [0.0, 0.0, 0.0], "range_without_RPBE": [0.0, 0.0, 0.0]}}}, "in_rev-vdW-DF2": {"apart": {"HCHO*": "C to 1 Hf; O to 1 Hf", "CH2*": "C to 2 Hf", "O*": "O to 1 Hf"}, "along_the_path": {"before": {"eV_against_the_top_on_the_structures_mesh": -0.97, "parting_C1–O4_Å": 1.46, "bonded": "C to 1 Hf; O to 1 Hf"}, "top": {"eV_against_the_top_on_the_structures_mesh": 0.0, "parting_C1–O4_Å": 2.14, "bonded": "C to 2 Hf; O to 1 Hf"}, "after": {"eV_against_the_top_on_the_structures_mesh": -1.17, "parting_C1–O4_Å": 3.46, "bonded": "C to 2 Hf; O to 2 Hf"}}, "at_the_top": {"bonds_to_the_slab_Å": {"C1–Hf(s)": [2.25, 2.73], "O4–Hf(s)": [1.85]}, "own_bonds_Å": {"C1–H2": 1.1, "C1–H3": 1.1}, "bader_charge_e": -1.44, "bader_charges_e": {"C1": -0.47, "H2": 0.02, "H3": 0.02, "O4": -1.0}, "work_function_eV": {"clean": 2.87, "with_it": 3.69}, "d_band_centre_of_the_bonded_atoms_when_clean_eV": 1.44, "largest_move_of_a_slab_atom_Å": 0.58, "wavenumbers_cm-1": "344i 134 168 185 426 506 703 735 883 1335 2969 3039", "structure_Å": "C1 0.00 0.00 2.15; H2 0.24 -0.86 2.79; H3 -0.33 0.83 2.79; O4 -2.03 -0.68 2.29; Hf(s) 0.88 0.29 0.10; Hf(s) -2.02 -0.68 0.44"}}, "notes": ["No barrier was sought between the gas and its adsorbed state."], "run_times": ["a search for a fragment's poses with the learned potential PET-MAD (84 atoms): 133 s on 16 vCPUs (AMD EPYC).", "a search for a step's saddles with the learned potential PET-MAD (84 atoms): 768 s on 16 vCPUs (Intel Xeon).", "rev-vdW-DF2 search for a saddle and its ends in our DFT code, with the learned potential PET-MAD choosing the steps (84 atoms): 1,036 s on 16 vCPUs (AMD EPYC).", "rev-vdW-DF2 relaxation of a slab in our DFT code (80 atoms): 41 s on 16 vCPUs (AMD EPYC).", "rev-vdW-DF2 single point on a slab in our DFT code, with a search for lower electronic states, 3 runs (80 to 84 atoms): 29 to 457 s each on 16 vCPUs (AMD EPYC).", "r²SCAN+rVV10 single point on a slab in our DFT code, with a search for lower electronic states, 2 runs (80 to 84 atoms): 265 to 399 s each on 16 vCPUs (AMD EPYC, Intel Xeon).", "optB88-vdW single point on a slab in our DFT code, with a search for lower electronic states, 2 runs (80 to 84 atoms): 141 to 164 s each on 16 vCPUs (Intel Xeon).", "RPBE single point on a slab in our DFT code, with a search for lower electronic states, 2 runs (80 to 84 atoms): 51 to 58 s each on 16 vCPUs (AMD EPYC).", "searches for saddles and their ends with a learned potential, and not DFT (84 atoms): 19 s on one shared H100.", "rev-vdW-DF2 force constants of an adsorbate by finite differences in our DFT code (84 atoms): 656 s on 16 vCPUs (AMD EPYC)."]}